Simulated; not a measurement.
{"formula": "Hf2Co5B4", "space_group": "Fmmm", "property": "electric field gradients and quadrupole couplings", "method": {"name": "r²SCAN", "program": "dft", "known_error": "In our tests on 74 crystals, none a known magnet or with a U, 83 quadrupole couplings lay typically 10% from the measured ones, but small ones can be far off, and in four salts with nearly degenerate d orbitals Fe's Mössbauer splittings were mostly 1.6 to 3 times too large."}, "notes": ["The gradients are for atoms at rest. Vzz is the tensor's principal value of largest size. A coupling is the size of eQVzz/h, for the isotope's tabulated quadrupole moment Q (Stone, IAEA, INDC(NDS)-0833, 2021). A site's number counts its element's sites in the structure's order.", "Spin–orbit coupling is left out, which can move the gradients at and beside Hf. In our tests it moved some heavy elements' by next to nothing, and Bi's in Bi₂Se₃ by over half.", "The gradients are those of the magnetic state, whose order, uneven filling of the orbitals or slight distortion can give a site a gradient or an asymmetry that the structure's symmetry forbids. Where it makes a site's atoms differ, the largest is given. An NQR line leaves out the hyperfine field of that order, which would split it.", "The remaining notes are on the crystal's structure and ground state.", "r²SCAN puts the magnetic metals Cr, Fe and Co too low in energy beside many of their compounds, so one that has been made can seem unstable, most of all where that element is among its competing phases.", "r²SCAN can give a metal moments that are too large, or that the real one lacks, and can choose the wrong order."], "caution": "Some of these results are doubtful; see the notes after them.", "values": {"sites": {"Hf": {"Vzz_1e21_V_per_m2": 8.59, "asymmetry": 0.42, "isotope": "177Hf", "quadrupole_coupling_size_MHz": 700, "highest_NQR_line_MHz": 147}, "Co1": {"Vzz_1e21_V_per_m2": -2.94, "asymmetry": 0.54, "isotope": "59Co", "quadrupole_coupling_size_MHz": 29.9, "highest_NQR_line_MHz": 6.21}, "Co2": {"Vzz_1e21_V_per_m2": -3.14, "asymmetry": 0.68, "isotope": "59Co", "quadrupole_coupling_size_MHz": 31.9, "highest_NQR_line_MHz": 6.49}, "Co3": {"Vzz_1e21_V_per_m2": 4.43, "asymmetry": 0.32, "isotope": "59Co", "quadrupole_coupling_size_MHz": 45.0, "highest_NQR_line_MHz": 9.54}, "B": {"Vzz_1e21_V_per_m2": 1.06, "asymmetry": 0.81, "Vzz_axis": "at 79° to its shortest bond (to Co)", "isotope": "11B", "quadrupole_coupling_size_MHz": 1.04, "highest_NQR_line_MHz": 0.574}}}, "structure": {"cell": {"a": 4.847, "b": 8.608, "c": 10.845}, "sites": [["Hf", "8i", 0, 0, 0.3579], ["Co", "4a", 0, 0, 0], ["Co", "8e", 0.25, 0.25, 0], ["Co", "8f", 0.25, 0.25, 0.25], ["B", "16m", 0, 0.1423, 0.1381]], "relaxed_in": "r²SCAN", "starting_structure": "a guess, made by putting other elements into a known structure and scaling its cell"}, "ground_state": {"method": "r²SCAN", "program": "dft", "energy_above_hull_meV_per_atom": 111, "magnetic_order": "antiferromagnetic"}, "notes_on_the_results": {"notes": ["By Löwdin's projections, B's p orbital along the axis of Vzz holds 0.84 electrons, and the two across it 0.96 each on average. These counts move charge from anions to cations, so they compare only between sites with like neighbours, and to about 0.03 electron. In our tests an imbalance of under 0.2 electron followed the gradient poorly.", "At Hf, Co1, Co2 and Co3, a coarser mesh of k-points may change the gradient by up to a quarter, or by 0.04 × 10²¹ V/m² where it is small.", "Where the asymmetry is near 1, Vzz's sign and axis say little."]}, "run_times": {"this_property": ["r²SCAN single point with electric field gradients, 2 runs (22 atoms, spin-polarised): 54 s (360 k-points) and 76 s (840 k-points) on 16 vCPUs (AMD EPYC).", "r²SCAN single point (22 atoms, 432 k-points, spin-polarised): 75 s on 16 vCPUs (AMD EPYC).", "Together these used 55 vCPU-minutes."]}}